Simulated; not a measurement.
{"series": "Wurtzites with 8 Y on cation sites, in a cell of 48 formula units, as a film at +1% strain", "what_changes": "the host", "about": "These values are gathered from the members' own records, and the series may have further members that aren't given here. A pair of members is compared in the methods that have both. The methods disagree on it if two put it in opposite orders, each by more than any stated margin, and it's otherwise too close to tell if one is within that margin. Signs are counted likewise. A percentage is null where the mean size is within the margin. Agreement between methods doesn't show that they're right.", "quantities": [{"quantity": "the wurtzite phase's gap, in eV", "methods_and_checks": ["DFT, from structures that the learned potential PET-MAD proposed. Each semilocal functional has its own relaxations, and any other method is a single point on those of r²SCAN+rVV10. A film is a bulk cell, strained from its own composition's stress-free wurtzite phase. The gap counts a defect's level. The nearest checks against measurements follow. The HSE06 gap, against AlScN, AlBN, AlYN and ZnMgO films: 12% off on 13 values (mark 10%); the changes are 39% off; 7 of 8 go the right way. This missed our marks."], "members": [{"member": "AlN", "r²SCAN+rVV10": 3.82, "r²SCAN": 3.84, "PBEsol": 3.2, "LDA": 3.35, "HSE06": 4.58}, {"member": "GaN", "r²SCAN+rVV10": 2.19, "r²SCAN": 2.19, "PBEsol": 1.76, "LDA": 1.96, "HSE06": 3.01}, {"member": "Al0.75Sc0.25N", "r²SCAN+rVV10": 3.25, "r²SCAN": 3.29, "PBEsol": 2.77, "LDA": 2.71, "HSE06": 4.09}, {"member": "Al0.67Sc0.33N", "r²SCAN+rVV10": 2.91, "r²SCAN": 3.01, "PBEsol": 2.32, "LDA": 2.18, "HSE06": 3.7}], "agreement": {"margin": 0.03, "all methods": {"on_each_member's_sign": {"agree": 4, "disagree": 0}, "on_each_pair's_order": {"agree": 6, "disagree": 0}}, "r²SCAN against r²SCAN+rVV10": {"on_each_member's_sign": {"agree": 4, "disagree": 0}, "on_each_pair's_order": {"agree": 6, "disagree": 0}, "mean_difference": 0.04, "mean_absolute_difference_as_percent_of_the_mean_size": 1.3, "mean_absolute_difference_in_changes_between_members_as_percent_of_their_mean_size": 6.1}, "PBEsol against r²SCAN+rVV10": {"on_each_member's_sign": {"agree": 4, "disagree": 0}, "on_each_pair's_order": {"agree": 6, "disagree": 0}, "mean_difference": -0.53, "mean_absolute_difference_as_percent_of_the_mean_size": 17.4, "mean_absolute_difference_in_changes_between_members_as_percent_of_their_mean_size": 13.0}, "LDA against r²SCAN+rVV10": {"on_each_member's_sign": {"agree": 4, "disagree": 0}, "on_each_pair's_order": {"agree": 6, "disagree": 0}, "mean_difference": -0.492, "mean_absolute_difference_as_percent_of_the_mean_size": 16.2, "mean_absolute_difference_in_changes_between_members_as_percent_of_their_mean_size": 30.0}, "HSE06 against r²SCAN+rVV10": {"on_each_member's_sign": {"agree": 4, "disagree": 0}, "on_each_pair's_order": {"agree": 6, "disagree": 0}, "mean_difference": 0.802, "mean_absolute_difference_as_percent_of_the_mean_size": 26.4, "mean_absolute_difference_in_changes_between_members_as_percent_of_their_mean_size": 5.2}}}, {"quantity": "the barrier to uniform reversal by the layered hexagonal structure, in meV per formula unit", "methods_and_checks": ["DFT, from structures that the learned potential PET-MAD proposed. Each semilocal functional has its own relaxations, and any other method is a single point on those of r²SCAN+rVV10. A film is a bulk cell, strained from its own composition's stress-free wurtzite phase. A barrier is its top over the starting state, so it leaves out the larger climb from any lower structure on the way. Barriers have no measured values. The nearest checks against measurements follow, for r²SCAN+rVV10. The steepest slope of a uniform reversal's energy against its polarisation, in stress-free cells, against alloy films' coercive fields: 4.0 times as large on 9 values (mark 50%). This missed our marks. In clamped AlScN it's 6 times. Films switch by nuclei and moving walls. That slope's relative changes, against those of coercive fields: the changes are 39% off; 12 of 14 go the right way. This met our marks."], "members": [{"member": "AlN", "r²SCAN+rVV10": 336.2, "r²SCAN": 340.8, "PBEsol": 292.7, "LDA": 299.0, "HSE06": 328.8}, {"member": "GaN", "r²SCAN+rVV10": 402.8, "r²SCAN": 400.0, "PBEsol": 377.2, "LDA": 395.6, "HSE06": 404.8}, {"member": "Al0.75Sc0.25N", "r²SCAN+rVV10": 184.8, "r²SCAN": 194.6, "PBEsol": 142.3, "LDA": 137.7, "HSE06": 181.1}, {"member": "Al0.67Sc0.33N", "r²SCAN+rVV10": 131.5, "r²SCAN": 143.6, "PBEsol": 93.0, "LDA": 85.5, "HSE06": 128.9}], "agreement": {"margin": 2.0, "all methods": {"on_each_member's_sign": {"agree": 4, "disagree": 0}, "on_each_pair's_order": {"agree": 6, "disagree": 0}}, "r²SCAN against r²SCAN+rVV10": {"on_each_member's_sign": {"agree": 4, "disagree": 0}, "on_each_pair's_order": {"agree": 6, "disagree": 0}, "mean_difference": 5.92, "mean_absolute_difference_as_percent_of_the_mean_size": 2.8, "mean_absolute_difference_in_changes_between_members_as_percent_of_their_mean_size": 5.2}, "PBEsol against r²SCAN+rVV10": {"on_each_member's_sign": {"agree": 4, "disagree": 0}, "on_each_pair's_order": {"agree": 6, "disagree": 0}, "mean_difference": -37.5, "mean_absolute_difference_as_percent_of_the_mean_size": 14.2, "mean_absolute_difference_in_changes_between_members_as_percent_of_their_mean_size": 6.0}, "LDA against r²SCAN+rVV10": {"on_each_member's_sign": {"agree": 4, "disagree": 0}, "on_each_pair's_order": {"agree": 6, "disagree": 0}, "mean_difference": -34.4, "mean_absolute_difference_as_percent_of_the_mean_size": 13.0, "mean_absolute_difference_in_changes_between_members_as_percent_of_their_mean_size": 13.3}, "HSE06 against r²SCAN+rVV10": {"on_each_member's_sign": {"agree": 4, "disagree": 0}, "on_each_pair's_order": {"agree": 6, "disagree": 0}, "mean_difference": -2.92, "mean_absolute_difference_as_percent_of_the_mean_size": 1.5, "mean_absolute_difference_in_changes_between_members_as_percent_of_their_mean_size": 3.0}}}, {"quantity": "the barrier on the lowest free path found, in meV per formula unit", "methods_and_checks": ["DFT, from structures that the learned potential PET-MAD proposed. Each semilocal functional has its own relaxations, and any other method is a single point on those of r²SCAN+rVV10. A film is a bulk cell, strained from its own composition's stress-free wurtzite phase. A barrier is its top over the starting state, so it leaves out the larger climb from any lower structure on the way. On a free path the rows of atoms needn't reverse in step, so its barrier depends on the cell's size. The main method is r²SCAN+rVV10. The other methods have only the saddle that is highest in the main one. Barriers have no measured values. The nearest checks against measurements follow, for r²SCAN+rVV10. The steepest slope of a uniform reversal's energy against its polarisation, in stress-free cells, against alloy films' coercive fields: 4.0 times as large on 9 values (mark 50%). This missed our marks. In clamped AlScN it's 6 times. Films switch by nuclei and moving walls. That slope's relative changes, against those of coercive fields: the changes are 39% off; 12 of 14 go the right way. This met our marks."], "members": [{"member": "AlN", "r²SCAN+rVV10": 61.7, "r²SCAN": 58.7, "PBEsol": 60.4, "LDA": 62.8, "HSE06": 58.5}, {"member": "GaN", "r²SCAN+rVV10": 86.3, "r²SCAN": 81.8, "PBEsol": 81.7, "LDA": 86.9, "HSE06": 80.9}, {"member": "Al0.75Sc0.25N", "r²SCAN+rVV10": 43.0, "r²SCAN": 41.8, "PBEsol": 38.9, "LDA": 39.6, "HSE06": 40.3}, {"member": "Al0.67Sc0.33N", "r²SCAN+rVV10": 38.5, "r²SCAN": 38.8, "PBEsol": 33.0, "LDA": 31.9, "HSE06": 36.7}], "agreement": {"margin": 2.0, "all methods": {"on_each_member's_sign": {"agree": 4, "disagree": 0}, "on_each_pair's_order": {"agree": 6, "disagree": 0}}, "r²SCAN against r²SCAN+rVV10": {"on_each_member's_sign": {"agree": 4, "disagree": 0}, "on_each_pair's_order": {"agree": 6, "disagree": 0}, "mean_difference": -2.1, "mean_absolute_difference_as_percent_of_the_mean_size": 3.9, "mean_absolute_difference_in_changes_between_members_as_percent_of_their_mean_size": 10.0}, "PBEsol against r²SCAN+rVV10": {"on_each_member's_sign": {"agree": 4, "disagree": 0}, "on_each_pair's_order": {"agree": 6, "disagree": 0}, "mean_difference": -3.88, "mean_absolute_difference_as_percent_of_the_mean_size": 6.8, "mean_absolute_difference_in_changes_between_members_as_percent_of_their_mean_size": 8.1}, "LDA against r²SCAN+rVV10": {"on_each_member's_sign": {"agree": 4, "disagree": 0}, "on_each_pair's_order": {"agree": 6, "disagree": 0}, "mean_difference": -2.07, "mean_absolute_difference_as_percent_of_the_mean_size": 5.1, "mean_absolute_difference_in_changes_between_members_as_percent_of_their_mean_size": 16.7}, "HSE06 against r²SCAN+rVV10": {"on_each_member's_sign": {"agree": 4, "disagree": 0}, "on_each_pair's_order": {"agree": 6, "disagree": 0}, "mean_difference": -3.27, "mean_absolute_difference_as_percent_of_the_mean_size": 5.7, "mean_absolute_difference_in_changes_between_members_as_percent_of_their_mean_size": 7.0}}}, {"quantity": "the polarisation that reverses by the layered hexagonal structure, in μC/cm²", "methods_and_checks": ["DFT, from structures that the learned potential PET-MAD proposed. Each semilocal functional has its own relaxations, and any other method is a single point on those of r²SCAN+rVV10. A film is a bulk cell, strained from its own composition's stress-free wurtzite phase. The nearest checks against measurements follow, for r²SCAN+rVV10. The polarisation, against the remanent one of AlScN, AlBN, AlYN, AlGdN, GaScN and ZnMgO films: 7% off on 15 values (mark 10%); the changes are 37% off; 6 of 6 go the right way. This met our marks."], "members": [{"member": "AlN", "r²SCAN+rVV10": 114.9, "r²SCAN": 114.9, "PBEsol": 113.5, "LDA": 115.0}, {"member": "GaN", "r²SCAN+rVV10": 116.0, "r²SCAN": 115.6, "PBEsol": 115.8, "LDA": 117.9}, {"member": "Al0.75Sc0.25N", "r²SCAN+rVV10": 93.1, "r²SCAN": 94.2, "PBEsol": 89.9, "LDA": 89.5}, {"member": "Al0.67Sc0.33N", "r²SCAN+rVV10": 81.4, "r²SCAN": 83.7, "PBEsol": 76.2, "LDA": 73.9}], "agreement": {"margin": 0.3, "all methods": {"on_each_member's_sign": {"agree": 4, "disagree": 0}, "on_each_pair's_order": {"agree": 6, "disagree": 0}}, "r²SCAN against r²SCAN+rVV10": {"on_each_member's_sign": {"agree": 4, "disagree": 0}, "on_each_pair's_order": {"agree": 6, "disagree": 0}, "mean_difference": 0.75, "mean_absolute_difference_as_percent_of_the_mean_size": 0.9, "mean_absolute_difference_in_changes_between_members_as_percent_of_their_mean_size": 7.3}, "PBEsol against r²SCAN+rVV10": {"on_each_member's_sign": {"agree": 4, "disagree": 0}, "on_each_pair's_order": {"agree": 6, "disagree": 0}, "mean_difference": -2.5, "mean_absolute_difference_as_percent_of_the_mean_size": 2.5, "mean_absolute_difference_in_changes_between_members_as_percent_of_their_mean_size": 13.4}, "LDA against r²SCAN+rVV10": {"on_each_member's_sign": {"agree": 4, "disagree": 0}, "on_each_pair's_order": {"agree": 6, "disagree": 0}, "mean_difference": -2.27, "mean_absolute_difference_as_percent_of_the_mean_size": 3.2, "mean_absolute_difference_in_changes_between_members_as_percent_of_their_mean_size": 25.4}}}]}